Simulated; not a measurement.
{"formula": "Ti6CrGa5", "space_group": "Immm", "property": "plasma frequency and Fermi velocity", "method": {"name": "r²SCAN", "program": "The DFT code and BoltzTraP2 26.3.1", "known_error": "In our tests on 28 metals, its plasma frequencies missed the measured ones by 13% in the median and were mostly too high, most of all in the magnets Fe and FeSn, at 1.7 and 2.6 times the measured."}, "notes": ["BoltzTraP2 interpolated the bands from 1258 irreducible k-points. The sums over the Fermi surface are at 300 K, without spin–orbit coupling. The plasma frequency is Drude's, unscreened. All electrons are taken to have one mean free path λ, which isn't calculated. Correlations that make electrons heavier are left out.", "These are the figures of the magnetic order that is given, and can change much with that order.", "The remaining notes are on the crystal's structure and ground state.", "r²SCAN puts the magnetic metals Cr, Fe and Co too low in energy beside many of their compounds, so one that has been made can seem unstable, most of all where that element is among its competing phases.", "r²SCAN can give a metal moments that are too large, or that the real one lacks, and can choose the wrong order."], "caution": "The crystal's structure or ground state is in some doubt; see the notes after the results.", "values": {"plasma_frequency_eV": 2.2, "rms_fermi_velocity_1e5_m_per_s": 2.34, "resistivity_times_mean_free_path_1e-16_ohm_m2": 26.1, "lowest_plasma_frequency_eV": 1.85, "highest_plasma_frequency_eV": 2.47, "resistivity_times_mean_free_path_along_best_axis_1e-16_ohm_m2": 21.3, "resistivity_times_mean_free_path_along_worst_axis_1e-16_ohm_m2": 35.8, "spin_polarisation_of_current_percent": 15}, "structure": {"cell": {"a": 3.961, "b": 7.871, "c": 12.009}, "sites": [["Ti", "4g", 0, 0.2453, 0], ["Ti", "8l", 0, 0.253, 0.334], ["Cr", "2b", 0, 0.5, 0.5], ["Ga", "2c", 0.5, 0.5, 0], ["Ga", "4i", 0, 0, 0.1618], ["Ga", "4j", 0.5, 0, 0.3349]], "relaxed_in": "r²SCAN", "starting_structure": "a calculated one from the Alexandria database"}, "ground_state": {"method": "r²SCAN", "program": "dft", "energy_above_hull_meV_per_atom": 51, "magnetic_order": "ferrimagnetic", "kind_of_order_is_decided_in_this_method": false}, "notes_on_the_results": {"notes": ["The plasma frequency is 2.47 eV along a, 2.24 along c and 1.85 along b, with a root mean square of 2.20.", "The resistivity times λ is 21.3 × 10⁻¹⁶ Ω m² along a, 24.8 along c and 35.8 along b, with a harmonic mean of 26.1.", "The mean plasma frequency is 1.67 eV for the majority spin and 1.44 eV for the minority spin, which add in squares. In these sums the two spins have 0.28 and 0.25 states per eV and atom, with root-mean-square velocities of 2.43 and 2.24 × 10⁵ m/s. With one relaxation time, the current's spin polarisation is 15%, in favour of the majority spin.", "The remaining notes are on the crystal's structure and ground state.", "The magnetic order is undecided, since the lowest states are too close to rank with confidence."]}, "run_times": {"this_property": ["r²SCAN single point with band energies, 8 runs (12 atoms, 640 k-points, spin-polarised): from 35 s (bands at 76 k-points) to 61 s (bands at 629 k-points) on 16 vCPUs (AMD EPYC), summing to 6.5 min.", "BoltzTraP2, band interpolation and Boltzmann transport, 4 runs (12 atoms): from 5 s (17 bands, 76 irreducible k-points) to 15 s (18 bands, 1,258 irreducible k-points) on 4 vCPUs (AMD EPYC), summing to 31 s.", "Together these used 1.8 vCPU-hours."]}}